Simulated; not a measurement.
{"formula": "RbCrTeO6", "space_group": "P312", "property": "magnetic ground state among collinear orders", "method": {"name": "r²SCAN", "program": "dft", "known_error": "On insulators without a U in our tests, it told rightly whether a magnet has a net moment or is an antiferromagnet in 124 of 135, missed measured ordered moments by 0.4 μB on average, and gave an order to 9 of 22 that really have none. Its competing phases and elements may have used any of our builds. Put on one zero, their energies agreed within 0.13 meV per atom in nine of ten, but about one magnetic run in fifty ended in another state."}, "notes": ["The moments are spins alone, and a site's is that within a sphere whose radius is about 0.4 of its atom's shortest bond.", "The values with spin–orbit coupling rest on a further run, with no atom moved and the spins started along c. All the others leave it out.", "The nearest spins form triangles, whose three spins can't all be opposed. So a non-collinear order, which this search leaves out, may be lower."], "caution": "Some of these results are doubtful; see the notes after them.", "values": {"magnetic_order": "antiferromagnetic", "kind_of_order_is_decided_in_this_method": true, "net_moment_μB_per_formula_unit": 0.0, "site_moments_μB": {"Cr": [0.94, -0.94], "O": [0.03, -0.03]}, "with_spin_orbit": {"sizes_of_spin_moments_μB": {"Cr": 0.94}}, "without_it_on_the_same_k_points": {"sizes_of_spin_moments_μB": {"Cr": 0.94}}, "list_of_orders": [{"order": "the ground state's order (spins opposed in 2/3 of the Cr–Cr pairs at 5.11 Å and all at 6.29 Å)", "energy_meV_per_magnetic_atom": -3.1}, {"order": "spins opposed in 2/3 of the Cr–Cr pairs at 5.11 Å and none at 6.29 Å", "energy_meV_per_magnetic_atom": -3.1}, {"order": "spins opposed in none of the Cr–Cr pairs at 5.11 Å and all at 6.29 Å", "energy_meV_per_magnetic_atom": 0.0}, {"order": "parallel spins", "energy_meV_per_magnetic_atom": 0}]}, "structure": {"cell": {"a": 5.106, "c": 6.29}, "sites": [["Rb", "1a", 0, 0, 0], ["Cr", "1d", "1/3", "2/3", 0.5], ["Te", "1f", "2/3", "1/3", 0.5], ["O", "6l", 0.01, 0.4086, 0.6734]], "relaxed_in": "r²SCAN", "starting_structure": "a calculated one from the Alexandria database"}, "ground_state": {"method": "r²SCAN", "program": "dft", "energy_above_hull_meV_per_atom": 99}, "notes_on_the_results": {"notes": ["By their coarse meshes of k-points, the list's energies can be several meV off.", "Spins are opposed in 2/3 of the Cr–Cr pairs at 5.11 Å and in all at 6.29 Å. The spins form alternating (101) layers, 3.6 Å apart.", "This is the lowest state found from five collinear starts. The list's distances and energies, per Cr, are from rougher runs with fewer k-points, on the structure relaxed from parallel spins. With the full k-points, and relaxed only where that promised a gain, this state lies 3.1 meV per Cr below parallel spins. Relaxing this order promised next to no gain, so its structure is the one to which the parallel start relaxed. The list leaves out the state without moments, which lies at +504.", "Without a U, the gap in r²SCAN of a compound with moments on an open d shell can be several times too narrow."]}}